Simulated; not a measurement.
{"formula": "Rb2LiPbBr5", "space_group": "Cmc2_1", "property": "relaxed structure and formation energy", "method": {"name": "r²SCAN+rVV10", "program": "dft"}, "notes": ["The values with spin–orbit coupling rest on a further run, with no atom moved. All the others leave it out. In our tests on four compounds of Pb, formation energies lay 0.12 eV per atom below measured enthalpies on average without the coupling, and 0.03 below with it.", "The hull is built from a list of measured and predicted phases of these elements, in the same method. Most of those were relaxed by a learned potential and then loosely by DFT, which in a few left the potential's cell as it was.", "Without spin–orbit coupling, which lowers free atoms of Tl, Pb, Bi and Po, the cohesive energy is too high.", "A label such as Rb1 counts that element's sites, in the structure's order.", "The formation energy is relative to bcc Rb, bcc Li, fcc Pb and solid Br₂.", "Our list of phases has no other structure of this formula, so none was compared.", "Without spin–orbit coupling, the gap in r²SCAN+rVV10 of a halide of Tl or Pb is typically about 10% too narrow.", "With spin–orbit coupling a gap in r²SCAN+rVV10 is usually too narrow, so it needn't be nearer the real one than the gap without."], "caution": "Some of these results are doubtful; see the notes after them.", "structure": {"cell": {"a": 4.516, "b": 19.106, "c": 13.858}, "sites": [["Rb", "4a", 0, 0.1072, 0], ["Rb", "4a", 0, 0.1274, 0.3585], ["Li", "4a", 0, 0.4539, 0.2578], ["Pb", "4a", 0, 0.1984, 0.662], ["Br", "4a", 0, 0.037, 0.6728], ["Br", "4a", 0, 0.2905, 0.0157], ["Br", "4a", 0, 0.3157, 0.3126], ["Br", "4a", 0, 0.3507, 0.6775], ["Br", "4a", 0, 0.4931, 0.9176]], "relaxed_in": "r²SCAN+rVV10", "before_relaxation": {"source": "a calculated one from the Alexandria database", "space_group": "Cmc2_1", "cell": {"a": 4.565, "b": 19.531, "c": 14.866}, "sites": [["Rb", "4a", 0, 0.0989, 0], ["Rb", "4a", 0, 0.1269, 0.345], ["Li", "4a", 0, 0.4454, 0.2437], ["Pb", "4a", 0, 0.2024, 0.643], ["Br", "4a", 0, 0.0439, 0.6598], ["Br", "4a", 0, 0.2862, 0.0023], ["Br", "4a", 0, 0.3116, 0.2827], ["Br", "4a", 0, 0.3528, 0.6672], ["Br", "4a", 0, 0.4984, 0.8929]]}}, "values": {"formation_energy_eV_per_atom": -1.631, "energy_above_hull_meV_per_atom": 8, "cohesive_energy_eV_per_atom": 3.16, "band_gap_eV": 3.34, "gap_is_direct": false, "least_direct_gap_eV": 3.4, "density_g_per_cm3": 4.36, "volume_Å3_per_atom": 33.21, "magnetic_order": "none", "formation_energy_with_spin_orbit_eV_per_atom": -1.598, "band_gap_with_spin_orbit_eV": 2.82, "least_direct_gap_with_spin_orbit_eV": 2.88, "dimensions_of_bonding": 3, "is_polar": true, "nearest_neighbours_Å": {"Li–Br": 2.44, "Pb–Br": 2.92, "Rb–Br": 3.33}, "neighbours": {"Rb1 and Rb2": "8 Br at 3.33 to 4.06 Å [more Br from 4.68 Å]", "Li": "4 Br (1 at 2.44, 2 at 2.55 and 1 at 2.75 Å) [LiBr₄, with angles of 99, 101, 113 and 124°]", "Pb": "6 Br (1 at 2.92, 2 at 3.04 and 3 at 3.09 Å) [PbBr₆ octahedron, angles 83 to 96°]", "Br1": "2 Li at 2.55 Å (124° apart), 1 Pb at 3.09 Å and 2 Rb at 3.65 and 4.06 Å", "Br2": "2 Pb at 3.04 Å (96° apart) and 3 Rb at 3.51 Å", "Br3": "1 Li at 2.75 Å, 2 Pb at 3.09 Å and 3 Rb (1 at 3.65 and 2 at 3.74 Å)", "Br4": "1 Pb at 2.92 Å and 4 Rb (2 at 3.40 and 2 at 3.43 Å)", "Br5": "1 Li at 2.44 Å and 4 Rb (2 at 3.33 and 2 at 3.34 Å)"}, "shortest_distances_of_other_pairs_Å": {"Li–Pb": 3.91}, "lowest_mixture_of_other_formulas": [{"formula": "Rb4PbBr6", "space_group": "R-3c", "share_of_atoms": 0.524, "formation_energy_eV_per_atom": -1.75, "structure_is_from": "the Materials Project"}, {"formula": "RbPb2Br5", "space_group": "I4/mcm", "share_of_atoms": 0.254, "formation_energy_eV_per_atom": -1.324, "structure_is_from": "the Materials Project"}, {"formula": "LiBr", "space_group": "Fm-3m", "share_of_atoms": 0.222, "formation_energy_eV_per_atom": -1.736, "structure_is_from": "the Materials Project"}], "energy_above_that_mixture_meV_per_atom": 8}, "notes_on_the_results": {"notes": ["DFT reaches this structure both by itself and after a learned potential has taken the relaxation's first steps. No distortion of lower symmetry was looked for, except any that an order of spins or orbitals brings, so the crystal may be unstable against one.", "The crystal's relaxation moved far from the starting structure.", "Through its 4 Br, Li shares edges with 2 Pb, and corners with 2 Li (Li–Br–Li 124°). Through its 6 Br, Pb shares edges with 2 Li and 2 Pb. That count leaves out Rb.", "No moments survive from a start with parallel spins.", "The band gap is indirect, from a point near k = (0.25, 1, 0) to the zone-boundary point k = (0, 1, 0). The least direct gap lies at the zone-boundary point k = (0, 1, 0). Here k is in the reciprocal axes of the conventional cell."], "on_the_method": {"known_error": "On compounds with a large volume per atom in our tests, it missed measured formation enthalpies by 0.06 eV per atom and volumes by 1.7% on average. Its competing phases and elements may have used any of our builds. Put on one zero, their energies agreed within 0.13 meV per atom in nine of ten, but about one magnetic run in fifty ended in another state."}}, "run_times": {"relaxation_and_ground_state": ["The learned potential PET-MAD, first guess at the structure, which DFT may not use (18 atoms): 14 s on 4 vCPUs (AMD EPYC).", "r²SCAN+rVV10 single point, 3 runs (18 atoms): from 11 s (10 k-points) to 88 s (20 k-points, spin-polarised) on 4 vCPUs, summing to 3.0 min.", "r²SCAN+rVV10 single point (18 atoms, 80 k-points): 11 s on 16 vCPUs (AMD EPYC).", "r²SCAN+rVV10 relaxation, 2 runs (18 atoms, 6 steps): 9 s (20 k-points) and 10 s (10 k-points) on 16 vCPUs (AMD EPYC).", "r²SCAN+rVV10 relaxation (18 atoms, 10 k-points, 2 steps): 14 s on 4 vCPUs (AMD EPYC).", "r²SCAN+rVV10 single point with band energies, 2 runs (18 atoms, 20 k-points): 8 s (bands at 13 k-points) and 13 s (bands at 54 k-points) on 16 vCPUs (AMD EPYC).", "r²SCAN+rVV10 single point with band energies (18 atoms, 20 k-points, bands at 8 k-points): 16 s on 4 vCPUs (AMD EPYC).", "r²SCAN+rVV10+SOC single point with band energies, 2 runs (18 atoms, 10 k-points): 19 s (with a search for the band edges over many further k-points) and 21 s (bands at 10 k-points) on 16 vCPUs.", "Together these used 39 vCPU-minutes."]}}